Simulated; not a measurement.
{"formula": "Mg0.733Pt0.267S", "space_group": "Fm-3m", "property": "random alloy", "of": {"alloy": "Mg1-xPtxS", "x": 0.267}, "method": {"name": "r²SCAN on a special quasirandom cell of 60 atoms, at 0 K and without the entropy of mixing; the gap is HSE06's without spin–orbit coupling, from that cell's highest filled level to its lowest empty one", "program": "The DFT code, and icet 4.0 for the arrangement", "known_error": "In our tests on nine compounds of Pd, Pt or Ir without moments, none an oxide, fluoride or chloride, HSE06 missed the measured gap by 0.3 eV on average, either way."}, "notes": ["The gap is that of one small arrangement, whose outermost levels may lie on a few atoms, so it can differ in a larger cell.", "Spin–orbit coupling is left out, which may narrow the gap.", "The distances are means over each shared site's 6 nearest atoms in the structure that is given, and leave out any bond that the cell has formed since.", "The formation energy is relative to hcp Mg, fcc Pt and orthorhombic S₈."], "caution": "Some of these results are doubtful; see the notes after them.", "structure": {"cell": {"a": 5.249}, "sites": [[{"Mg": 0.733, "Pt": 0.267}, "4a", 0, 0, 0], ["S", "4b", 0.5, 0.5, 0.5]], "relaxed_in": "r²SCAN", "starting_structure": "one between the relaxed MgS and PtS, both begun in the structure of MgS, which is a measured one from the Crystallography Open Database"}, "values": {"band_gap_eV": 1.92, "mixing_energy_meV_per_atom": 56.1, "interaction_parameter_eV_per_shared_site": 0.574, "formation_energy_eV_per_atom": -1.183, "density_g_per_cm3": 4.69, "volume_Å3_per_atom": 18.04, "volume_above_vegards_law_percent": 5.6, "mean_lengths_of_the_given_structures_bonds_Å": {"Mg–S": 2.67, "Pt–S": 2.6}}, "ground_state": {"method": "r²SCAN", "program": "dft", "energy_above_hull_meV_per_atom": 192}, "notes_on_the_results": {"notes": ["The cell didn't keep the structure that is given, since its atoms lie 0.33 Å (rms) from their sites, so its values are those of a distorted form.", "By a learned potential, PtS would distort in this structure and gain 220 meV per atom. Its energy and volume leave that out, while the alloy's cell was free to distort, so the mixing energy may be too low, and the departure from Vegard's law may be the distortion's.", "Among measured and predicted phases the hull is of MgS (Fm-3m) and PtS (P4_2/mmc), and lies 136 meV per atom below the end members in this structure, from which the mixing energy is taken.", "Neither end member was found to have moments, and the cell was calculated without spin. Another cell, which was started with parallel spins on Pt, gave a mixing energy of 56.1 meV per atom, at x = 0.267.", "The structure is the supercell's average, in MgS's symmetry, and the atoms lie up to 0.66 Å from its sites. A learned potential took the relaxation's first steps, and DFT finished it."]}, "run_times": {"this_property": ["r²SCAN single point, 2 runs (2 atoms): 4 s (6×6×6 k-mesh, spin-polarised) and 5 s (1,024 k-points) on 4 vCPUs (Intel Xeon).", "r²SCAN relaxation (2 atoms, 6×6×6 k-mesh, 4 steps): 3 s on 4 vCPUs (Intel Xeon).", "r²SCAN single point with band energies, 3 runs (2 atoms, 6×6×6 k-mesh): from 3 s (bands at 18 k-points) to 4 s (bands at 68 k-points) on 4 vCPUs (Intel Xeon), summing to 10 s.", "The learned potential PET-MAD, first guess at the structure, which DFT may not use (2 atoms): 9 s on 4 vCPUs (AMD EPYC).", "r²SCAN single point, 4 runs (2 atoms): from 4 s (12×12×12 k-mesh, light settings) to 5 s (12×12×12 k-mesh, spin-polarised, light settings) on 4 vCPUs (AMD EPYC), summing to 19 s.", "r²SCAN single point, 2 runs (60 atoms, 96 k-points): 90 s to 2.0 min each on 16 vCPUs (AMD EPYC).", "r²SCAN relaxation, 2 runs (2 atoms): 7 s (14×14×14 k-mesh, 5 steps) and 10 s (19×19×19 k-mesh, 4 steps) on 4 vCPUs (AMD EPYC).", "r²SCAN relaxation, 3 runs (60 atoms, 48 k-points, 7 steps): from 3.3 min to 4.5 min (spin-polarised) on 16 vCPUs (AMD EPYC), summing to 12 min.", "r²SCAN single point with band energies (2 atoms, 11×11×11 k-mesh, bands at 232 k-points): 6 s on 4 vCPUs (AMD EPYC).", "r²SCAN single point with band energies, 3 runs (60 atoms, 12 k-points): from 41 s (bands at 15 k-points) to 2.3 min (bands at 78 k-points) on 16 vCPUs (AMD EPYC), summing to 4.9 min.", "The learned potential PET-OMat, relaxations of the shaken end members, with the choice of their supercell (60 atoms): 69 s on 4 vCPUs (AMD EPYC).", "icet and the learned potential PET-OMat, search for a special quasirandom structure, and its relaxation to start DFT from (60 atoms): 48 s on 4 vCPUs (AMD EPYC).", "HSE06 single point with band energies (60 atoms, 8 k-points, bands at 3 k-points): 95 s on 32 vCPUs (AMD EPYC).", "Together these used 6.5 vCPU-hours.", "Its runs, timed or not, include those on its pure end members."]}}